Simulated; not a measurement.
{"formula": "LaCuO3", "space_group": "P2_1/c", "property": "spin–orbit splittings at the band edges", "method": {"name": "r²SCAN with spin–orbit coupling", "program": "dft", "known_error": "In our tests on 11 semiconductors with no atom heavier than tellurium, r²SCAN's split-off energies were typically 5% under the measured ones (in Carrier and Wei, arXiv:cond-mat/0403409), while its gaps are usually too narrow, and its spin splittings have had only one test against measurement (Sakano et al., arXiv:1205.3005)."}, "notes": ["The bands, and so the gap, were made self-consistent with spin–orbit coupling, with no atom moved.", "The crystal has an inversion, which with time reversal keeps every level twofold, so no band's spins are split.", "Coordinates of k are in the reciprocal axes of the conventional cell.", "The remaining notes are on the crystal's structure and ground state.", "In our tests on oxides and fluorides of Cu or Ag that is beyond divalent, the gap in r²SCAN was typically 45 to 65% narrower than HSE06's, which may itself be too wide."], "structure": {"cell": {"a": 7.138, "b": 4.978, "c": 9.357, "beta": 115.57}, "sites": [["La", "4e", 0.2179, 0.2389, 0.1317], ["Cu", "4e", 0.4098, 0.7199, 0.0313], ["O", "4e", 0.1491, 0.7231, 0.5166], ["O", "4e", 0.3218, 0.0983, 0.4197], ["O", "4e", 0.4794, 0.0011, 0.8344]], "relaxed_in": "r²SCAN", "starting_structure": "a calculated one from the Alexandria database"}, "values": {"r²SCAN_gap_without_the_coupling_eV": 1.22, "r²SCAN_gap_with_the_coupling_eV": 1.21, "valence_top_at": "near k = (0.15, 0.31, 0.02)", "conduction_bottom_at": "zone-boundary point k = (0.5, 0, 0)", "valence_spin_splitting_meV": 0, "valence_spin_splitting_coefficient_α_eV_Å": 0, "conduction_spin_splitting_meV": 0, "conduction_spin_splitting_coefficient_α_eV_Å": 0}, "ground_state": {"method": "r²SCAN", "program": "dft", "energy_above_hull_meV_per_atom": 130, "magnetic_order": "none"}, "notes_on_the_results": {"notes": ["Without the coupling, neither edge is a threefold level that lies clear of the other bands, so no split-off energy is given.", "The remaining notes are on the crystal's structure and ground state.", "The crystal lies 130 meV per atom above another structure of this formula, a measured one (COD 1551940) in space group R-3c."]}, "run_times": {"this_property": ["r²SCAN+SOC single point with band energies (20 atoms, 36 k-points, with a search for the band edges over many further k-points): 23 s on 16 vCPUs (Intel Xeon)."]}}